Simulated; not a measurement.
{"formula": "NbFe3", "space_group": "P6_3/mmc", "property": "relaxed structure and formation energy", "method": {"name": "r²SCAN", "program": "dft", "known_error": "On magnetic metals in our tests, it missed measured formation enthalpies by 0.08 eV per atom and volumes by 2% on average. Its competing phases and elements may have used any of our builds. Put on one zero, their energies agreed within 0.13 meV per atom in nine of ten, but about one magnetic run in fifty ended in another state."}, "notes": ["A learned potential took the relaxation's first steps, and DFT finished it. No distortion of lower symmetry was looked for, except any that an order of spins or orbitals brings, so the crystal may be unstable against one.", "The hull is built from a list of measured and predicted phases of these elements, in the same method. Most of those were relaxed by a learned potential and then loosely by DFT, which in a few left the potential's cell as it was.", "In our tests the cohesive energies of 22 transition metals missed by 0.4 eV per atom on average, and a compound carries its elements' errors in proportion.", "The states at the Fermi level are averaged over about 0.1 eV.", "A label such as Nb1 counts that element's sites, in the structure's order.", "The formation energy is relative to bcc Nb and ferromagnetic bcc Fe.", "r²SCAN puts the magnetic metals Cr, Fe and Co too low in energy beside many of their compounds, so one that has been made can seem unstable, most of all where that element is among its competing phases. In our tests, the formation energies of CoSb, Co₂P, Zr₂Co, HfCo₂, FeGe, FeSi and Cr₃Si lay about 0.1 to 0.2 eV per atom above measured ones, but those of Pt's alloys with Cr or Fe (CrPt₃, FePt, FePt₃ and Fe₃Pt) lay about as far below.", "r²SCAN can give a metal moments that are too large, or that the real one lacks, and can choose the wrong order."], "structure": {"cell": {"a": 4.831, "c": 15.815}, "sites": [["Nb", "2c", "1/3", "2/3", 0.25], ["Nb", "4f", "1/3", "2/3", 0.0369], ["Fe", "2a", 0, 0, 0], ["Fe", "2b", 0, 0, 0.25], ["Fe", "2d", "1/3", "2/3", 0.75], ["Fe", "12k", 0.168, 0.336, 0.6229]], "relaxed_in": "r²SCAN", "before_relaxation": {"source": "a calculated one from the Alexandria database", "space_group": "P6_3/mmc", "cell": {"a": 4.765, "c": 15.491}, "sites": [["Nb", "2c", "1/3", "2/3", 0.25], ["Nb", "4f", "1/3", "2/3", 0.0417], ["Fe", "2a", 0, 0, 0], ["Fe", "2b", 0, 0, 0.25], ["Fe", "2d", "1/3", "2/3", 0.75], ["Fe", "12k", 0.1688, 0.3376, 0.624]]}}, "values": {"formation_energy_eV_per_atom": 0.065, "energy_above_hull_meV_per_atom": 88, "cohesive_energy_eV_per_atom": 5.04, "band_gap_eV": 0.0, "states_at_fermi_level_per_eV_per_atom": 0.98, "unenhanced_sommerfeld_coefficient_mJ_per_K2_per_mol_of_atoms": 2.32, "density_g_per_cm3": 8.12, "volume_Å3_per_atom": 13.32, "magnetic_order": "ferrimagnetic", "kind_of_order_is_decided_in_this_method": true, "net_moment_μB_per_formula_unit": 6.16, "dimensions_of_bonding": 3, "is_polar": false, "nearest_neighbours_Å": {"Fe–Fe": 2.4, "Nb–Fe": 2.77}, "neighbours": {"Nb1": "18 Fe (6 at 2.79 and 12 at 3.14 Å) and 2 Nb at 3.37 Å", "Nb2": "12 Fe (6 at 2.77, 3 at 2.85 and 3 at 2.88 Å) and 4 Nb (3 at 3.02 and 1 at 3.37 Å)", "Fe1": "6 Fe at 2.40 Å and 6 Nb at 2.85 Å [icosahedron]", "Fe2": "9 Fe (6 at 2.45 and 3 at 2.79 Å) and 3 Nb at 2.79 Å", "Fe3": "9 Fe (6 at 2.44 and 3 at 2.79 Å) and 3 Nb at 2.79 Å", "Fe4": "7 Fe (3 at 2.40, 3 at 2.44 and 1 at 2.45 Å) and 5 Nb (2 at 2.77, 1 at 2.88 and 2 at 3.14 Å) [icosahedron]"}, "lowest_mixture_of_other_formulas": [{"formula": "NbFe5", "space_group": "F-43m", "share_of_atoms": 0.717, "formation_energy_eV_per_atom": -0.019, "structure_is_from": "Alexandria"}, {"formula": "Nb6Fe7", "space_group": "R-3m", "share_of_atoms": 0.283, "formation_energy_eV_per_atom": -0.033, "structure_is_from": "the Materials Project"}], "energy_above_that_mixture_meV_per_atom": 88}, "notes_on_the_results": {"notes": ["Another structure of this formula, one from the Materials Project in space group Fm-3m, lies 35 meV per atom below the crystal. That structure has a formation energy of 0.030 eV per atom and 13.1 Å³ per atom, and is listed with 4 atoms in its primitive cell. On its own mesh of k-points, that structure's gap is zero in r²SCAN.", "The relaxed crystal is itself among the listed phases, one from Alexandria."]}, "run_times": {"relaxation_and_ground_state": ["The learned potential PET-OMat, first guess at the structure, which DFT may not use (24 atoms): 7 s on 4 vCPUs (AMD EPYC).", "r²SCAN single point (24 atoms, 50 k-points, spin-polarised): 2.2 min on 4 vCPUs (Intel Xeon).", "r²SCAN single point (24 atoms, 192 k-points, spin-polarised, light settings): 47 s on 16 vCPUs (Intel Xeon).", "r²SCAN relaxation, 3 runs (spin-polarised): from 2.1 min (24 atoms, 192 k-points, 5 steps) to 2.4 min (24 atoms, 192 k-points, 7 steps) on 16 vCPUs (Intel Xeon), summing to 6.8 min.", "r²SCAN single point (24 atoms, 192 k-points, light settings): 31 s on 4 vCPUs (Intel Xeon).", "r²SCAN single point, 17 runs (spin-polarised): from 17 s to 2.3 min (both of those: 24 atoms, 192 k-points, light settings) on 16 vCPUs (Intel Xeon), summing to 15 min.", "r²SCAN single point with band energies (24 atoms, 400 k-points, bands at 90 k-points, spin-polarised): 91 s on 16 vCPUs (Intel Xeon).", "Together these used 6.6 vCPU-hours."]}}